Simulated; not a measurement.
{"series": "the step X–H + H in a bond of the channel → bare X + H₂, in a cell of charge +1 (X is the site's own atom), at the dangling bonds in a stack of Al₂O₃ on As-terminated In₀.₅Ga₀.₅As(001)", "what_changes": "the site", "about": "These values are gathered from the members' own records, and the series may have further members that aren't given here. A pair of members is compared in the methods that have both. The methods disagree on it if two put it in opposite orders, each by more than any stated margin, and it's otherwise too close to tell if one is within that margin. Signs are counted likewise. A percentage is null where the mean size is within the margin. Agreement between methods doesn't show that they're right.", "quantities": [{"quantity": "the barrier from the start, in eV", "methods_and_checks": ["Plane-wave PAW DFT, with waves that fade out about a cutoff of 510 eV and end at 561, the one k-point (¼, ¼, ¼) and 0.01 eV of Gaussian smearing. A learned potential proposed each route, and r²SCAN and HSE06 each relaxed its ends and its elastic band, unless a member's note says otherwise. The other hybrids are single points on HSE06's path, and the other functionals on r²SCAN's. Each member has its own lowest route, so the partner atoms can differ, as well as what the series changes. A route has a start and an end. Each is this route's own local minimum, with the reactants or the products side by side, and their lowest form can lie well under it. A site alone was relaxed once from the clean stack's structure, with no search for lower forms. Against 10 measured activation energies of H₂'s reaction with dangling bonds and of the H's loss, with zero-point terms, HSE06 was 0.35 eV off on average (16% of their size). That missed our marks, but beat predicting no change between like cases. The others' mean misses were: HISS 0.36 eV (17%), r²SCAN 0.39 eV (18%). At the Si and Ge of a channel, its barriers counted from H₂ in the gas were on average 0.33 eV too low (21%), and its energies to free an H atom 0.48 eV too high (18%). Some of the measured barriers count from H₂ dissolved in the oxide, which could move that first error by 0.1 eV (6%) either way. Those are all in Si, SiGe, SiC or SiO₂, and no other material's, passivant's or step's energy was checked. For Al₂O₃ on As-terminated In₀.₅Ga₀.₅As(001), the HSE06 barrier for holes from In₀.₅Ga₀.₅As into amorphous Al₂O₃, as a mean over its interfaces, is 1.17 eV (44%) over one laboratory's measurement. For Al₂O₃ on As-terminated In₀.₅Ga₀.₅As(001), the HSE06 barrier for electrons from the valence edge of In₀.₅Ga₀.₅As into amorphous Al₂O₃, as a mean over its interfaces, is 1.76 eV (52%) under the median of 2 laboratories' measurements. On Al₂O₃ on As-terminated In₀.₅Ga₀.₅As(001): Its faces' As was allowed to bond to the film's metal but not to O, which sets a large dipole. Seven As atoms there are threefold. In HSE06 the film's bands, and probably its defects' levels with them, lie 1.7 eV lower against the channel than on a cation-terminated (001) face, and the barrier for electrons is 1.1 eV in place of 2.8. Measured barriers are nearer the latter."], "members": [{"member": "a dangling bond on As, backed by one Al, one Ga and one In, at H106, 1.1 Å into the In₀.₅Ga₀.₅As from interface 1, the upper As-terminated (001) face of In₀.₅Ga₀.₅As under Al₂O₃", "note": "In HSE06 and r²SCAN the step between the relaxed ends differs from its name, as As98–As101 also forms. In HSE06 and r²SCAN H249 starts on As87 alone, and not midway in a bond.", "HSE06": 1.37, "HISS": 1.62, "r²SCAN": 1.26}, {"member": "a dangling bond on As, backed by one Al, one Ga and one In, at H107, 1.0 Å into the In₀.₅Ga₀.₅As from interface 2, the lower As-terminated (001) face of In₀.₅Ga₀.₅As under Al₂O₃", "note": "In HSE06 and r²SCAN H249 starts on As4 alone, and not midway in a bond. In HSE06 the path passes a well of at least 1.10 eV, so it is more than one step, and only one of its tops was climbed. In r²SCAN the path passes a well of at least 1.09 eV, which may come from a detour of the band, and only one of its tops was climbed.", "HSE06": 2.23, "HISS": 2.49, "r²SCAN": 1.99}, {"member": "a dangling bond on As, backed by one As, one Ga and one In, at H105, 1.3 Å into the In₀.₅Ga₀.₅As from interface 1, the upper As-terminated (001) face of In₀.₅Ga₀.₅As under Al₂O₃", "note": "In HSE06 and r²SCAN H249 starts on As100 alone, and not midway in a bond. In r²SCAN another route's start, with the reactants placed otherwise, lies 0.24 eV under this one's, so the barrier from there is that much higher.", "HSE06": 1.81, "HISS": 2.14, "r²SCAN": 1.6}, {"member": "a dangling bond on As, backed by one As, one Ga and one In, at H108, 1.4 Å into the In₀.₅Ga₀.₅As from interface 2, the lower As-terminated (001) face of In₀.₅Ga₀.₅As under Al₂O₃", "note": "In HSE06 and r²SCAN the step between the relaxed ends differs from its name, as As4–As20 also forms. In HSE06 and r²SCAN H249 starts on As7 alone, and not midway in a bond. In HSE06 the program warned that an end may lie above its minimum, which would make the barrier from it too low. In HSE06 the path passes a well of at least 0.25 eV, so it is more than one step, and only one of its tops was climbed. In HSE06 the path dips at least 0.25 eV under its end on that side of the top, so the barrier from that dip is higher. In r²SCAN the path passes a well of at least 0.42 eV, so it is more than one step, and only one of its tops was climbed. In r²SCAN another route's start, with the reactants placed otherwise, lies 0.15 eV under this one's, so the barrier from there is that much higher. In r²SCAN another route's end, with the products placed otherwise, lies 0.45 eV under this one's, so the barrier from there is that much higher.", "HSE06": 1.74, "HISS": 2.03, "r²SCAN": 1.56}], "agreement": {"margin": 0.05, "all methods": {"on_each_member's_sign": {"agree": 4, "disagree": 0}, "on_each_pair's_order": {"agree": 5, "disagree": 0, "too_close_to_tell": 1}}, "HISS against HSE06": {"on_each_member's_sign": {"agree": 4, "disagree": 0}, "on_each_pair's_order": {"agree": 6, "disagree": 0}, "mean_difference": 0.283, "mean_absolute_difference_as_percent_of_the_mean_size": 15.8, "mean_absolute_difference_in_changes_between_members_as_percent_of_their_mean_size": 10.2}, "r²SCAN against HSE06": {"on_each_member's_sign": {"agree": 4, "disagree": 0}, "on_each_pair's_order": {"agree": 5, "disagree": 0, "too_close_to_tell": 1}, "mean_difference": -0.185, "mean_absolute_difference_as_percent_of_the_mean_size": 10.3, "mean_absolute_difference_in_changes_between_members_as_percent_of_their_mean_size": 15.8}}}, {"quantity": "the reverse barrier, in eV", "methods_and_checks": ["Plane-wave PAW DFT, with waves that fade out about a cutoff of 510 eV and end at 561, the one k-point (¼, ¼, ¼) and 0.01 eV of Gaussian smearing. A learned potential proposed each route, and r²SCAN and HSE06 each relaxed its ends and its elastic band, unless a member's note says otherwise. The other hybrids are single points on HSE06's path, and the other functionals on r²SCAN's. Each member has its own lowest route, so the partner atoms can differ, as well as what the series changes. A route has a start and an end. Each is this route's own local minimum, with the reactants or the products side by side, and their lowest form can lie well under it. A site alone was relaxed once from the clean stack's structure, with no search for lower forms. Against 10 measured activation energies of H₂'s reaction with dangling bonds and of the H's loss, with zero-point terms, HSE06 was 0.35 eV off on average (16% of their size). That missed our marks, but beat predicting no change between like cases. The others' mean misses were: HISS 0.36 eV (17%), r²SCAN 0.39 eV (18%). At the Si and Ge of a channel, its barriers counted from H₂ in the gas were on average 0.33 eV too low (21%), and its energies to free an H atom 0.48 eV too high (18%). Some of the measured barriers count from H₂ dissolved in the oxide, which could move that first error by 0.1 eV (6%) either way. Those are all in Si, SiGe, SiC or SiO₂, and no other material's, passivant's or step's energy was checked. For Al₂O₃ on As-terminated In₀.₅Ga₀.₅As(001), the HSE06 barrier for holes from In₀.₅Ga₀.₅As into amorphous Al₂O₃, as a mean over its interfaces, is 1.17 eV (44%) over one laboratory's measurement. For Al₂O₃ on As-terminated In₀.₅Ga₀.₅As(001), the HSE06 barrier for electrons from the valence edge of In₀.₅Ga₀.₅As into amorphous Al₂O₃, as a mean over its interfaces, is 1.76 eV (52%) under the median of 2 laboratories' measurements. On Al₂O₃ on As-terminated In₀.₅Ga₀.₅As(001): Its faces' As was allowed to bond to the film's metal but not to O, which sets a large dipole. Seven As atoms there are threefold. In HSE06 the film's bands, and probably its defects' levels with them, lie 1.7 eV lower against the channel than on a cation-terminated (001) face, and the barrier for electrons is 1.1 eV in place of 2.8. Measured barriers are nearer the latter."], "members": [{"member": "a dangling bond on As, backed by one Al, one Ga and one In, at H106, 1.1 Å into the In₀.₅Ga₀.₅As from interface 1, the upper As-terminated (001) face of In₀.₅Ga₀.₅As under Al₂O₃", "note": "In HSE06 and r²SCAN the step between the relaxed ends differs from its name, as As98–As101 also forms. In HSE06 and r²SCAN H249 starts on As87 alone, and not midway in a bond.", "HSE06": 1.08, "HISS": 1.28, "r²SCAN": 0.98}, {"member": "a dangling bond on As, backed by one Al, one Ga and one In, at H107, 1.0 Å into the In₀.₅Ga₀.₅As from interface 2, the lower As-terminated (001) face of In₀.₅Ga₀.₅As under Al₂O₃", "note": "In HSE06 and r²SCAN H249 starts on As4 alone, and not midway in a bond. In HSE06 the path passes a well of at least 1.10 eV, so it is more than one step, and only one of its tops was climbed. In r²SCAN the path passes a well of at least 1.09 eV, which may come from a detour of the band, and only one of its tops was climbed.", "HSE06": 0.9, "HISS": 0.9, "r²SCAN": 0.73}, {"member": "a dangling bond on As, backed by one As, one Ga and one In, at H105, 1.3 Å into the In₀.₅Ga₀.₅As from interface 1, the upper As-terminated (001) face of In₀.₅Ga₀.₅As under Al₂O₃", "note": "In HSE06 and r²SCAN H249 starts on As100 alone, and not midway in a bond. In r²SCAN another route's start, with the reactants placed otherwise, lies 0.24 eV under this one's, so the barrier from there is that much higher.", "HSE06": 0.73, "HISS": 0.88, "r²SCAN": 0.75}, {"member": "a dangling bond on As, backed by one As, one Ga and one In, at H108, 1.4 Å into the In₀.₅Ga₀.₅As from interface 2, the lower As-terminated (001) face of In₀.₅Ga₀.₅As under Al₂O₃", "note": "In HSE06 and r²SCAN the step between the relaxed ends differs from its name, as As4–As20 also forms. In HSE06 and r²SCAN H249 starts on As7 alone, and not midway in a bond. In HSE06 the program warned that an end may lie above its minimum, which would make the barrier from it too low. In HSE06 the path passes a well of at least 0.25 eV, so it is more than one step, and only one of its tops was climbed. In HSE06 the path dips at least 0.25 eV under its end on that side of the top, so the barrier from that dip is higher. In r²SCAN the path passes a well of at least 0.42 eV, so it is more than one step, and only one of its tops was climbed. In r²SCAN another route's start, with the reactants placed otherwise, lies 0.15 eV under this one's, so the barrier from there is that much higher. In r²SCAN another route's end, with the products placed otherwise, lies 0.45 eV under this one's, so the barrier from there is that much higher.", "HSE06": 1.08, "HISS": 1.2, "r²SCAN": 0.91}], "agreement": {"margin": 0.05, "all methods": {"on_each_member's_sign": {"agree": 4, "disagree": 0}, "on_each_pair's_order": {"agree": 4, "disagree": 0, "too_close_to_tell": 2}}, "HISS against HSE06": {"on_each_member's_sign": {"agree": 4, "disagree": 0}, "on_each_pair's_order": {"agree": 4, "disagree": 0, "too_close_to_tell": 2}, "mean_difference": 0.117, "mean_absolute_difference_as_percent_of_the_mean_size": 12.4, "mean_absolute_difference_in_changes_between_members_as_percent_of_their_mean_size": 51.2}, "r²SCAN against HSE06": {"on_each_member's_sign": {"agree": 4, "disagree": 0}, "on_each_pair's_order": {"agree": 4, "disagree": 0, "too_close_to_tell": 2}, "mean_difference": -0.105, "mean_absolute_difference_as_percent_of_the_mean_size": 12.1, "mean_absolute_difference_in_changes_between_members_as_percent_of_their_mean_size": 52.0}}}, {"quantity": "the reaction energy, in eV", "methods_and_checks": ["Plane-wave PAW DFT, with waves that fade out about a cutoff of 510 eV and end at 561, the one k-point (¼, ¼, ¼) and 0.01 eV of Gaussian smearing. A learned potential proposed each route, and r²SCAN and HSE06 each relaxed its ends and its elastic band, unless a member's note says otherwise. The other hybrids are single points on HSE06's path, and the other functionals on r²SCAN's. Each member has its own lowest route, so the partner atoms can differ, as well as what the series changes. A route has a start and an end. Each is this route's own local minimum, with the reactants or the products side by side, and their lowest form can lie well under it. A site alone was relaxed once from the clean stack's structure, with no search for lower forms. Against 10 measured activation energies of H₂'s reaction with dangling bonds and of the H's loss, with zero-point terms, HSE06 was 0.35 eV off on average (16% of their size). That missed our marks, but beat predicting no change between like cases. The others' mean misses were: HISS 0.36 eV (17%), r²SCAN 0.39 eV (18%). At the Si and Ge of a channel, its barriers counted from H₂ in the gas were on average 0.33 eV too low (21%), and its energies to free an H atom 0.48 eV too high (18%). Some of the measured barriers count from H₂ dissolved in the oxide, which could move that first error by 0.1 eV (6%) either way. Those are all in Si, SiGe, SiC or SiO₂, and no other material's, passivant's or step's energy was checked. For Al₂O₃ on As-terminated In₀.₅Ga₀.₅As(001), the HSE06 barrier for holes from In₀.₅Ga₀.₅As into amorphous Al₂O₃, as a mean over its interfaces, is 1.17 eV (44%) over one laboratory's measurement. For Al₂O₃ on As-terminated In₀.₅Ga₀.₅As(001), the HSE06 barrier for electrons from the valence edge of In₀.₅Ga₀.₅As into amorphous Al₂O₃, as a mean over its interfaces, is 1.76 eV (52%) under the median of 2 laboratories' measurements. On Al₂O₃ on As-terminated In₀.₅Ga₀.₅As(001): Its faces' As was allowed to bond to the film's metal but not to O, which sets a large dipole. Seven As atoms there are threefold. In HSE06 the film's bands, and probably its defects' levels with them, lie 1.7 eV lower against the channel than on a cation-terminated (001) face, and the barrier for electrons is 1.1 eV in place of 2.8. Measured barriers are nearer the latter."], "members": [{"member": "a dangling bond on As, backed by one Al, one Ga and one In, at H106, 1.1 Å into the In₀.₅Ga₀.₅As from interface 1, the upper As-terminated (001) face of In₀.₅Ga₀.₅As under Al₂O₃", "note": "In HSE06 and r²SCAN the step between the relaxed ends differs from its name, as As98–As101 also forms. In HSE06 and r²SCAN H249 starts on As87 alone, and not midway in a bond.", "HSE06": 0.28, "HISS": 0.34, "r²SCAN": 0.29}, {"member": "a dangling bond on As, backed by one Al, one Ga and one In, at H107, 1.0 Å into the In₀.₅Ga₀.₅As from interface 2, the lower As-terminated (001) face of In₀.₅Ga₀.₅As under Al₂O₃", "note": "In HSE06 and r²SCAN H249 starts on As4 alone, and not midway in a bond. In HSE06 the path passes a well of at least 1.10 eV, so it is more than one step, and only one of its tops was climbed. In r²SCAN the path passes a well of at least 1.09 eV, which may come from a detour of the band, and only one of its tops was climbed.", "HSE06": 1.33, "HISS": 1.59, "r²SCAN": 1.26}, {"member": "a dangling bond on As, backed by one As, one Ga and one In, at H105, 1.3 Å into the In₀.₅Ga₀.₅As from interface 1, the upper As-terminated (001) face of In₀.₅Ga₀.₅As under Al₂O₃", "note": "In HSE06 and r²SCAN H249 starts on As100 alone, and not midway in a bond. In r²SCAN another route's start, with the reactants placed otherwise, lies 0.24 eV under this one's, so the barrier from there is that much higher.", "HSE06": 1.08, "HISS": 1.26, "r²SCAN": 0.85}, {"member": "a dangling bond on As, backed by one As, one Ga and one In, at H108, 1.4 Å into the In₀.₅Ga₀.₅As from interface 2, the lower As-terminated (001) face of In₀.₅Ga₀.₅As under Al₂O₃", "note": "In HSE06 and r²SCAN the step between the relaxed ends differs from its name, as As4–As20 also forms. In HSE06 and r²SCAN H249 starts on As7 alone, and not midway in a bond. In HSE06 the program warned that an end may lie above its minimum, which would make the barrier from it too low. In HSE06 the path passes a well of at least 0.25 eV, so it is more than one step, and only one of its tops was climbed. In HSE06 the path dips at least 0.25 eV under its end on that side of the top, so the barrier from that dip is higher. In r²SCAN the path passes a well of at least 0.42 eV, so it is more than one step, and only one of its tops was climbed. In r²SCAN another route's start, with the reactants placed otherwise, lies 0.15 eV under this one's, so the barrier from there is that much higher. In r²SCAN another route's end, with the products placed otherwise, lies 0.45 eV under this one's, so the barrier from there is that much higher.", "HSE06": 0.66, "HISS": 0.83, "r²SCAN": 0.65}], "agreement": {"margin": 0.05, "all methods": {"on_each_member's_sign": {"agree": 4, "disagree": 0}, "on_each_pair's_order": {"agree": 6, "disagree": 0}}, "HISS against HSE06": {"on_each_member's_sign": {"agree": 4, "disagree": 0}, "on_each_pair's_order": {"agree": 6, "disagree": 0}, "mean_difference": 0.167, "mean_absolute_difference_as_percent_of_the_mean_size": 20.0, "mean_absolute_difference_in_changes_between_members_as_percent_of_their_mean_size": 17.1}, "r²SCAN against HSE06": {"on_each_member's_sign": {"agree": 4, "disagree": 0}, "on_each_pair's_order": {"agree": 6, "disagree": 0}, "mean_difference": -0.075, "mean_absolute_difference_as_percent_of_the_mean_size": 9.6, "mean_absolute_difference_in_changes_between_members_as_percent_of_their_mean_size": 21.8}}}]}